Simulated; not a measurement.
{"formula": "LaMoN3", "space_group": "C2/c", "property": "Seebeck coefficient against doping and temperature", "of": {"carriers": "holes"}, "method": {"name": "Boltzmann equation at a constant relaxation time, on HSE06's bands with spin–orbit coupling, as our own script fitted them to its levels and r²SCAN's", "program": "The DFT code and BoltzTraP2 26.3.1", "known_error": "In our only tests with gaps over 1 eV in r²SCAN, on three oxides and TiCoSb, whose gaps reach 2.2 eV, it fell short of all 14 measured coefficients, typically by a third."}, "notes": ["BoltzTraP2 interpolated the bands from 298 k-points that symmetry leaves distinct, and misses further points near the edges by about 2 meV.", "Each mass is that of one parabolic band with as many holes and the same conductivity or Seebeck coefficient.", "The values without an axis are for grains of all orientations side by side. In so low a symmetry the axes are the conductivity's principal ones, which are found anew at each doping and temperature.", "While one sign of carrier conducts, the coefficient depends on how the relaxation time changes with energy, and not on its length. The second set of values has scattering in proportion to the density of states, which in doped crystals missed measurements by more, nearly always falling short, and sometimes had the wrong sign.", "Doping only moves the Fermi level in the static crystal's bands, which is crude at 10²¹ per cm³. Phonon drag and polarons are left out, and whether the crystal can be so doped or so heated isn't calculated.", "The remaining notes are on the crystal's structure and ground state.", "The gap in r²SCAN is typically 20 to 30% too narrow, by our tests."], "caution": "Some of these results are doubtful; see the notes after them.", "structure": {"cell": {"a": 10.797, "b": 10.099, "c": 6.294, "beta": 107.72}, "sites": [["La", "4e", 0, 0.0927, 0.25], ["La", "4e", 0, 0.6833, 0.25], ["Mo", "8f", 0.2093, 0.4102, 0.2539], ["N", "8f", 0.1149, 0.112, 0.6545], ["N", "8f", 0.1333, 0.2594, 0.1453], ["N", "8f", 0.1506, 0.4778, 0.4986]], "relaxed_in": "r²SCAN", "starting_structure": "a calculated one from the Materials Project"}, "values": {"net_doping_per_cm3": [1e+18, 1e+19, 1e+20, 1e+21], "seebeck_coefficient_microvolt_per_K": {"300 K": [708, 510, 313, 128], "600 K": [790, 591, 394, 201], "900 K": [833, 634, 436, 240]}, "seebeck_coefficient_with_scattering_by_density_of_states_microvolt_per_K": {"300 K": [659, 461, 264, 84], "600 K": [744, 546, 348, 157], "900 K": [795, 597, 399, 205]}, "seebeck_coefficient_by_axis_microvolt_per_K": {"best conducting": {"300 K": [695, 497, 300, 114], "600 K": [783, 585, 388, 207], "900 K": [840, 641, 443, 249]}, "second": {"300 K": [733, 534, 336, 147], "600 K": [800, 602, 404, 198], "900 K": [827, 628, 430, 232]}, "third": {"300 K": [699, 500, 303, 120], "600 K": [781, 583, 385, 193], "900 K": [829, 630, 432, 238]}}, "conductivity_over_relaxation_time_1e18_per_ohm_m_s": {"300 K": [0.012, 0.12, 1.2, 9.7], "600 K": [0.0079, 0.079, 0.79, 7.1], "900 K": [0.006, 0.06, 0.59, 5.6]}, "conductivity_over_relaxation_time_by_axis_1e18_per_ohm_m_s": {"best conducting": {"300 K": [0.017, 0.17, 1.7, 13], "600 K": [0.011, 0.11, 1.0, 9.3], "900 K": [0.008, 0.08, 0.79, 7.5]}, "second": {"300 K": [0.012, 0.12, 1.2, 11], "600 K": [0.0094, 0.094, 0.93, 8.6], "900 K": [0.0071, 0.071, 0.7, 6.5]}, "third": {"300 K": [0.0064, 0.064, 0.62, 4.9], "600 K": [0.0039, 0.039, 0.39, 3.4], "900 K": [0.0029, 0.029, 0.28, 2.6]}}, "fermi_level_below_the_valence_band_top_eV": {"300 K": [-0.16, -0.1, -0.04, 0.04], "600 K": [-0.37, -0.25, -0.13, 0.0], "900 K": [-0.61, -0.43, -0.25, -0.06]}, "conductivity_mass_in_electron_masses": {"300 K": [2.4, 2.4, 2.4, 2.9], "600 K": [3.5, 3.6, 3.6, 4.0], "900 K": [4.7, 4.7, 4.8, 5.1]}, "seebeck_mass_in_electron_masses": {"300 K": [5.3, 5.3, 5.2, 4.9], "600 K": [5.0, 5.0, 5.0, 4.9], "900 K": [4.6, 4.6, 4.6, 4.5]}, "highest_power_factor_over_relaxation_time_1e10_W_per_m_K2_s": {"300 K": 17, "600 K": 29, "900 K": 32}, "doping_at_that_power_factor_per_cm3": {"300 K": 5e+20, "600 K": 1e+21, "900 K": 1e+21}, "seebeck_coefficient_at_that_power_factor_microvolt_per_K": {"300 K": 177, "600 K": 201, "900 K": 240}, "gap_of_these_bands_eV": 3.09}, "ground_state": {"method": "r²SCAN", "program": "dft", "energy_above_hull_meV_per_atom": 0, "magnetic_order": "none"}, "notes_on_the_results": {"notes": ["The bands are r²SCAN's, corrected by a fit to HSE06's own levels at 48 k-points. Near the edges the fit misses a point that is left out of it by about 9 meV, on average.", "The bands have a gap of 3.09 eV, against a gap of 2.42 eV in r²SCAN with spin–orbit coupling. HSE06 places f bands only roughly, so these results would be unreliable if the narrow f bands of La lay near a band edge, which this calculation doesn't tell.", "Within 0.3 eV of their top, the valence bands have maxima at the zone-boundary point k = (0.5, 0.5, 0) (2 valleys), at Γ (one valley, 0.01 eV lower), at a point near k = (1, 0, −0.15) (2 valleys, 0.01 eV lower), at a point near k = (0.37, 0, 0.17) (2 valleys, 0.08 eV lower) and further off at other points. Here k is in the reciprocal axes of the conventional cell. Valleys with a barrier of under 15 meV between them count as one.", "The highest power factor is sought among the dopings of 10¹⁷ to 10²¹ per cm³ that give the coefficient the carriers' own sign, and leave the Fermi level within 0.5 eV of the gap. At 600 and 900 K it is still rising at one of those limits."]}, "run_times": {"this_property": ["r²SCAN+SOC single point with band energies, 7 runs (20 atoms, 36 k-points): from 16 s (bands at 6 k-points) to 2.0 min (bands at 78 k-points) on 16 vCPUs (Intel Xeon), summing to 7.9 min.", "Gaussian-process model of a hybrid's correction to the bands, 4 runs: 2 to 5 s each on 4 vCPUs (AMD EPYC), summing to 12 s.", "HSE06+SOC single point with band energies, 3 runs (20 atoms, 12 k-points, light settings): from 2.4 min to 3.3 min (both of those: bands at 12 k-points) on 32 vCPUs (Intel Xeon), summing to 8.2 min.", "BoltzTraP2, band interpolation and Boltzmann transport (20 atoms, 17 bands, 298 irreducible k-points): 7 s on 4 vCPUs (AMD EPYC).", "BoltzTraP2, band interpolation and search for valleys (20 atoms, 17 bands, 298 irreducible k-points): 4 s on 4 vCPUs (AMD EPYC).", "Together these used 6.5 vCPU-hours."]}}